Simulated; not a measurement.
{"formula": "NaAgHfF6", "space_group": "P-31c", "property": "relaxed structure and formation energy", "method": {"name": "r²SCAN", "program": "dft", "known_error": "On oxides and halides in our tests, it missed measured formation enthalpies by 0.07 eV per atom and volumes by 1% on average. Its competing phases and elements may have used any of our builds. Put on one zero, their energies agreed within 0.13 meV per atom in nine of ten, but about one magnetic run in fifty ended in another state."}, "notes": ["A learned potential took the relaxation's first steps, and DFT finished it. No distortion of lower symmetry was looked for, except any that an order of spins or orbitals brings, so the crystal may be unstable against one.", "The values with spin–orbit coupling rest on a further run, with no atom moved. All the others leave it out.", "The hull is built from a list of measured and predicted phases of these elements, in the same method. Most of those were relaxed by a learned potential and then loosely by DFT, which in a few left the potential's cell as it was.", "In our tests the cohesive energies of 22 transition metals missed by 0.4 eV per atom on average, and a compound carries its elements' errors in proportion.", "The formation energy is relative to bcc Na, fcc Ag, hcp Hf and F₂ molecules.", "Our list of phases has no other structure of this formula, so none was compared.", "r²SCAN puts Cu's and Ag's filled d levels too high, so such a compound's gap is typically 1 to 2 eV too narrow, and can close."], "values": {"formation_energy_eV_per_atom": -3.185, "energy_above_hull_meV_per_atom": 53, "cohesive_energy_eV_per_atom": 4.92, "band_gap_eV": 3.64, "gap_is_direct": false, "least_direct_gap_eV": 3.7, "density_g_per_cm3": 5.08, "volume_Å3_per_atom": 15.39, "magnetic_order": "none", "formation_energy_with_spin_orbit_eV_per_atom": -3.182, "band_gap_with_spin_orbit_eV": 3.57, "least_direct_gap_with_spin_orbit_eV": 3.59, "dimensions_of_bonding": 3, "is_polar": false, "nearest_neighbours_Å": {"Hf–F": 2.01, "Na–F": 2.29, "Ag–F": 2.48}, "neighbours": {"Na": "6 F at 2.29 Å [NaF₆ octahedron, angles 72 to 99°]", "Ag": "6 F at 2.48 Å [AgF₆ octahedron, angles 85 to 95°]", "Hf": "6 F at 2.01 Å [HfF₆ octahedron, angles 84 to 93°]", "F": "1 Hf at 2.01 Å, 1 Na at 2.29 Å and 1 Ag at 2.48 Å"}, "shortest_distances_of_other_pairs_Å": {"Na–Hf": 3.34}, "lowest_mixture_of_other_formulas": [{"formula": "Ag2HfF6", "space_group": "C2/c", "share_of_atoms": 0.5, "formation_energy_eV_per_atom": -2.814, "structure_is_by_analogy": true}, {"formula": "Na5Hf2F13", "space_group": "C2/m", "share_of_atoms": 0.347, "formation_energy_eV_per_atom": -3.606, "structure_is_from": "the Materials Project"}, {"formula": "Na7Hf6F31", "space_group": "R3", "share_of_atoms": 0.153, "formation_energy_eV_per_atom": -3.794, "structure_is_by_analogy": true}], "energy_above_that_mixture_meV_per_atom": 53}, "structure": {"cell": {"a": 5.786, "c": 9.556}, "sites": [["Na", "2c", "1/3", "2/3", 0.25], ["Ag", "2b", 0, 0, 0], ["Hf", "2d", "2/3", "1/3", 0.25], ["F", "12i", 0.037, 0.3827, 0.6353]], "relaxed_in": "r²SCAN", "before_relaxation": {"source": "a calculated one from the Alexandria database", "space_group": "P-31c", "cell": {"a": 5.867, "c": 9.849}, "sites": [["Na", "2c", "1/3", "2/3", 0.25], ["Ag", "2b", 0, 0, 0], ["Hf", "2d", "2/3", "1/3", 0.25], ["F", "12i", 0.0415, 0.385, 0.6378]]}}, "notes_on_the_results": {"notes": ["Through its 6 F, Na shares edges with 3 Hf, and corners with 6 Ag. Through its 6 F, Ag shares corners with 6 Na and 6 Hf. Through its 6 F, Hf shares edges with 3 Na, and corners with 6 Ag.", "No moments survive from a start with parallel spins.", "The band gap is indirect, from M to Γ. The least direct gap lies at Γ."]}, "run_times": {"relaxation_and_ground_state": ["The learned potential PET-MAD, first guess at the structure, which DFT may not use (18 atoms): 10 s on 4 vCPUs (AMD EPYC).", "r²SCAN single point, 2 runs (18 atoms): 9 s (32 k-points) and 30 s (48 k-points, spin-polarised) on 4 vCPUs (Intel Xeon).", "r²SCAN relaxation, 2 runs (18 atoms, 48 k-points): 23 s (5 steps) and 38 s (7 steps) on 4 vCPUs (Intel Xeon).", "r²SCAN relaxation (18 atoms, 196 k-points, 2 steps): 7 s on 16 vCPUs (Intel Xeon).", "r²SCAN single point with band energies (18 atoms, 48 k-points, bands at 51 k-points): 9 s on 16 vCPUs (Intel Xeon).", "r²SCAN single point with band energies (18 atoms, 48 k-points, bands at 21 k-points): 20 s on 4 vCPUs (Intel Xeon).", "r²SCAN+SOC single point with band energies (18 atoms, 32 k-points, bands at 10 k-points): 14 s on 16 vCPUs (Intel Xeon).", "Together these used 17 vCPU-minutes."]}}